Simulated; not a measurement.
{"formula": "Mg2CdS3", "space_group": "Fdd2", "property": "point defect", "of": {"defect": "Sm on Cd's site"}, "method": {"name": "HSE06 supercell at one k-point, with the atoms held where r²SCAN left them after a search in PBEsol, and corrected for its size, with the 4f electrons of Sm held in the core, as many as Sm³⁺ has", "program": "VASP 6.6.1, with our DFT code for the band gap and the permittivities, and pydefect 0.10.1 for the correction", "known_error": "This sort of defect wasn't checked systematically, but donors' levels deeper than 0.1 eV were 0.3 eV from measured ones on average, and anion vacancies' 0.5 eV; any level at which the 4f shell of Sm gains or loses an electron is missing, and so is any charge that needs one."}, "notes": ["Charges from +1 to −1 were calculated, in a supercell of 72 atoms whose images lie 11.5 Å apart. There, at one mean-value k-point, away from Γ, VASP relaxed eleven defect structures with PBEsol, and then, with r²SCAN, the best at each charge that the defect held. A relaxation stops, often at its first step in the second functional, once it is predicted to gain under 4 meV more in the first or 8 meV in the second, and that gain is counted. One that runs out of steps may have up to 50 meV left. The size correction (after Kumagai and Oba) uses a static permittivity of 7.0 to 7.1 by axis.", "Only the nearest neighbours are listed, so longer bonds may be left out.", "The remaining notes are on the crystal's structure and ground state.", "The gap in r²SCAN is typically 20 to 30% too narrow, by our tests."], "caution": "Some of these results are doubtful; see the notes after them.", "values": {"host_band_gap_eV": 3.57, "stable_charges": [1, 0], "further_charges_may_be_stable": true, "transition_levels": [{"charges": "+1/0", "above_valence_band_eV": 3.5, "below_conduction_band_eV": 0.07, "kind": "shallow donor"}]}, "structure": {"cell": {"a": 8.102, "b": 24.308, "c": 11.464}, "sites": [["Mg", "8a", 0, 0, 0], ["Mg", "8a", 0, 0, 0.4994], ["Mg", "16b", 0.0008, 0.166, 0.4989], ["Cd", "16b", 0.0007, 0.3319, 0.4992], ["S", "16b", 0.0003, 0.2464, 0.3703], ["S", "16b", 0.0077, 0.0814, 0.8751], ["S", "16b", 0.0073, 0.4171, 0.8775]], "relaxed_in": "r²SCAN", "starting_structure": "a calculated one from the Alexandria database"}, "ground_state": {"method": "r²SCAN", "program": "our DFT code", "energy_above_hull_meV_per_atom": 21, "magnetic_order": "none"}, "notes_on_the_results": {"notes": ["VASP then ran HSE06 on four of the defect's structures and on the perfect cell, with the atoms held. Those are the states that were stable in r²SCAN or might become so, and the hybrid hasn't tested any other charge. The valence-band top is the perfect cell's highest level, moved by r²SCAN's step from its k-point to the true top, and the gap of 3.6 eV is HSE06's by our DFT code.", "As the Fermi level rises through the gap, the defect's charge goes from +1 to 0. (+1/0) is shallow: no deeper state of its electron was found, and a hydrogen-like model with a calculated band mass of 0.27 free-electron masses binds it by roughly 0.073 eV. No negative state was found to be stable in the gap (but no starting structure put a second electron into the first one's distortion).", "Counting from the valence-band top, the study from r²SCAN's energies, in the same gap, has (+1/0) at 3.28 eV. That study's energy at a charge of 0 isn't plain r²SCAN's, whose self-interaction tends to spread a carrier. The trapped electron's energy is taken from its orbital, as calculated in the same structure without that carrier. Not all of that study's levels are settled.", "At a charge of +1, it has 4 S at 2.66 Å, where Cd had 4 S at 2.55 Å.", "The 4f electrons of Sm are held in the core, so any band edge, level or trapping that they would bring is left out. At a charge of −1 the extra electrons spread widely from each of the search's usual starting structures that settled in PBEsol, whose conduction band lies too low. So four distorted starting structures were relaxed again at a k-point where that band lies 0.53 eV higher. The lowest structure that kept those electrons localised was relaxed in r²SCAN at the usual k-point, and kept them there too.", "A shallow level's depth isn't the hybrid's own, since the model takes its mass and permittivity from the study in r²SCAN. HSE06 often makes so wide a gap too narrow, by a few tenths of an eV or, in the widest, by over 2 eV, so levels may lie further from one edge or both than is given, and one just inside the true gap may be missed."]}, "run_times": {"this_property": ["Our DFT code, r²SCAN single point (24 atoms, 25 k-points): 18 s on 4 vCPUs (Intel Xeon 6975P-C).", "Our DFT code, HSE06 single point (24 atoms, 15 k-points): 1.9 min on 16 vCPUs (Intel Xeon).", "Our DFT code, r²SCAN single point with band energies (24 atoms, 32 k-points, bands at 4 k-points): 29 s on 4 vCPUs (Intel Xeon 6975P-C).", "Our DFT code, r²SCAN DFPT Γ-point phonons, permittivity and Born charges with their ground state (24 atoms, 25 k-points, further k-points of its own for the field's response): 98 s on 16 vCPUs (AMD EPYC).", "pydefect, finite-size charge corrections, 17 runs: 2 to 4 s each on 4 vCPUs (AMD EPYC), summing to 42 s.", "Its runs, timed or not, include those on the perfect crystal, and the semilocal search for the defect's structures."]}}